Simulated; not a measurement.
{"formula": "SrPbO2", "space_group": "P2_1/m", "property": "relaxed structure and formation energy", "method": {"name": "r²SCAN+rVV10", "program": "dft", "known_error": "On layered crystals in our tests, it missed measured formation enthalpies by 0.08 eV per atom and volumes by 1.9% on average. Its competing phases and elements may have used any of our builds. Put on one zero, their energies agreed within 0.13 meV per atom in nine of ten, but about one magnetic run in fifty ended in another state."}, "notes": ["A learned potential took the relaxation's first steps, and DFT finished it. No distortion of lower symmetry was looked for, except any that an order of spins or orbitals brings, so the crystal may be unstable against one.", "The values with spin–orbit coupling rest on a further run, with no atom moved. All the others leave it out. In our tests on four compounds of Pb, formation energies lay 0.12 eV per atom below measured enthalpies on average without the coupling, and 0.03 below with it.", "The hull is built from a list of measured and predicted phases of these elements, in the same method. Most of those were relaxed by a learned potential and then loosely by DFT, which in a few left the potential's cell as it was.", "Without spin–orbit coupling, which lowers free atoms of Tl, Pb, Bi and Po, the cohesive energy is too high.", "A label such as O1 counts that element's sites, in the structure's order.", "The formation energy is relative to fcc Sr (ferromagnetic in r²SCAN+rVV10, unlike the real metal; the moments lower that metal by about 8 meV per Sr atom), fcc Pb and O₂ molecules.", "Our list of phases has no other structure of this formula, so none was compared.", "The gap in r²SCAN+rVV10 is typically 20 to 30% too narrow, by our tests."], "structure": {"cell": {"a": 6.518, "b": 3.527, "c": 6.856, "beta": 102.48}, "sites": [["Sr", "2e", 0.2454, 0.25, 0.4306], ["Pb", "2e", 0.7564, 0.25, 0.1123], ["O", "2e", 0.0419, 0.25, 0.7265], ["O", "2e", 0.5884, 0.25, 0.3459]], "relaxed_in": "r²SCAN+rVV10", "before_relaxation": {"source": "a calculated one from the Alexandria database", "space_group": "P2_1/m", "cell": {"a": 6.532, "b": 3.598, "c": 7.744, "beta": 102.24}, "sites": [["Sr", "2e", 0.2463, 0.25, 0.4406], ["Pb", "2e", 0.7567, 0.25, 0.1513], ["O", "2e", 0.0375, 0.25, 0.7073], ["O", "2e", 0.589, 0.25, 0.362]]}}, "values": {"formation_energy_eV_per_atom": -2.129, "energy_above_hull_meV_per_atom": 28, "cohesive_energy_eV_per_atom": 4.82, "band_gap_eV": 2.52, "gap_is_direct": false, "least_direct_gap_eV": 2.76, "density_g_per_cm3": 7.05, "volume_Å3_per_atom": 19.23, "magnetic_order": "none", "formation_energy_with_spin_orbit_eV_per_atom": -2.081, "band_gap_with_spin_orbit_eV": 2.46, "least_direct_gap_with_spin_orbit_eV": 2.71, "dimensions_of_bonding": 2, "is_polar": false, "nearest_neighbours_Å": {"Pb–O": 2.13, "Sr–O": 2.43}, "neighbours": {"Sr": "6 O (3 at 2.43, 2 at 2.63 and 1 at 2.65 Å)", "Pb": "3 O (1 at 2.13 and 2 at 2.33 Å) [PbO₃ trigonal pyramid]", "O1": "2 Pb at 2.33 Å (98° apart) and 3 Sr (2 at 2.63 and 1 at 2.65 Å)", "O2": "1 Pb at 2.13 Å and 3 Sr at 2.43 Å"}, "shortest_distances_of_other_pairs_Å": {"Sr–Pb": 3.45, "Sr–Sr": 3.53, "Pb–Pb": 3.53}, "lowest_mixture_of_other_formulas": [{"formula": "PbO", "space_group": "P4/nmm", "share_of_atoms": 0.5, "formation_energy_eV_per_atom": -1.271, "structure_is_from": "the Materials Project"}, {"formula": "SrO", "space_group": "Fm-3m", "share_of_atoms": 0.5, "formation_energy_eV_per_atom": -3.043, "structure_is_from": "the Materials Project"}], "energy_above_that_mixture_meV_per_atom": 28}, "notes_on_the_results": {"notes": ["Through its 6 O, Sr shares edges with 6 Sr and 3 Pb, and corners with 3 Pb. Through its 3 O, Pb shares edges with 3 Sr, and corners with 3 Sr and 2 Pb (Pb–O–Pb 98°).", "The strongest bonds, judged by their lengths, form layers, and the shortest contact between those is Pb–O at 3.55 Å.", "No moments survive from a start with parallel spins.", "The band gap is indirect, from a point near k = (0.46, 0.02, −0.08) to Γ. The least direct gap lies at the zone-boundary point k = (0, 0, 0.5). Here k is in the reciprocal axes of the conventional cell."]}, "run_times": {"relaxation_and_ground_state": ["The learned potential PET-MAD, first guess at the structure, which DFT may not use (8 atoms): 9 s on 4 vCPUs (AMD EPYC).", "r²SCAN+rVV10 single point, 2 runs (8 atoms): 5 s (36 k-points) and 7 s (60 k-points, spin-polarised) on 4 vCPUs (Intel Xeon 6975P-C).", "r²SCAN+rVV10 relaxation, 3 runs (8 atoms): from 5 s (60 k-points, 2 steps) to 16 s (60 k-points, 10 steps) on 4 vCPUs, summing to 30 s.", "r²SCAN+rVV10 single point with band energies, 2 runs (8 atoms, 60 k-points): 8 s (bands at 25 k-points) and 13 s (bands at 136 k-points) on 4 vCPUs (Intel Xeon 6975P-C).", "r²SCAN+rVV10 single point with band energies (8 atoms, 60 k-points, bands at 41 k-points): 5 s on 16 vCPUs (AMD EPYC).", "r²SCAN+rVV10+SOC single point with band energies (8 atoms, 36 k-points, bands at 14 k-points): 17 s on 4 vCPUs (Intel Xeon Platinum 8488C).", "Together these used 7.3 vCPU-minutes."]}}